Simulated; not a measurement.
{"formula": "Nb2VFe5B2", "space_group": "P4/mbm", "property": "orbital make-up of the electronic states", "method": {"name": "r²SCAN, with Löwdin's projections of the states", "program": "our DFT code", "known_error": "In our tests on 61 crystals, our DFT code and VASP agreed within 0.05 eV on a centre and 1 point on a share nine times in ten, but another choice of orbitals often changes a share by 10 to 60% of itself, and typically moves a centre by 0.1 eV, or by 0.3 for an early metal's d and 0.7 for a metal's p."}, "notes": ["Our DFT code projects the states on free atoms' orbitals, made orthogonal by Löwdin's method, and our own script averages over energy, so counts and shares are approximate.", "A shell's centre is the mean energy of the middle 80% of its filled states, over all its element's atoms, and its marks are the means around their 10% and 90% points. Its count includes its share of the bonds, so a formally empty shell has one too.", "Energies are from the Fermi level, and states are counted down to −12 eV, or −17 for Nb 4d, V 3d and B 2p. A shell may have gaps between its marks, so its centre is a mean and needn't be a level. Weight in a distant band can pull a mark far out, and the centre too.", "Densities of states are of both spins, and are converged to about 5%, except beside narrow peaks and in dips. Those at the Fermi level are averaged over about 0.1 eV, so beside a steep edge they take in its tail.", "The rest of the states lies in shells that aren't named, such as most elements' outer s, or in no orbital, as between the atoms. Most metals' empty p shells aren't projected on, so their neighbours' counts and shares take in part of that weight.", "The remaining notes are on the crystal's structure and ground state.", "r²SCAN puts the magnetic metals Cr, Fe and Co too low in energy beside many of their compounds, so one that has been made can seem unstable, most of all where that element is among its competing phases.", "r²SCAN can give a metal moments that are too large, or that the real one lacks, and can choose the wrong order."], "caution": "The crystal's structure or ground state is in some doubt; see the notes after the results.", "values": {"filled_shells": {"Nb 4d": {"electrons_per_atom": 4.2, "centre_eV": -2.98, "lower_mark_eV": -5.9, "upper_mark_eV": -0.9}, "V 3d": {"electrons_per_atom": 3.9, "centre_eV": -2.38, "lower_mark_eV": -4.0, "upper_mark_eV": -0.9}, "Fe 3d": {"electrons_per_atom": 6.8, "centre_eV": -2.31, "lower_mark_eV": -4.4, "upper_mark_eV": -0.7}, "B 2p": {"electrons_per_atom": 2.7, "centre_eV": -4.24, "lower_mark_eV": -6.4, "upper_mark_eV": -1.6}}, "states_at_the_fermi_level_per_eV_per_atom": 0.39, "mean_states_per_eV_per_atom_in_ranges_from_the_fermi_level": {"−1.5 to 0 eV": 0.95, "−0.3 to 0 eV": 0.52, "0 to 0.3 eV": 0.34, "0 to 1.5 eV": 0.81}, "shares_at_the_fermi_level_percent": {"Fe 3d": 59, "Nb 4d": 16, "V 3d": 7, "B 2p": 4, "the rest": 13}, "states_at_the_fermi_level_per_eV_per_atom_of_its_element": {"Nb 4d": 0.31, "V 3d": 0.28, "Fe 3d": 0.46, "B 2p": 0.086}}, "structure": {"cell": {"a": 8.6, "c": 2.981}, "sites": [["Nb", "4g", 0.176, 0.676, 0], ["V", "2a", 0, 0, 0], ["Fe", "2c", 0, 0.5, 0.5], ["Fe", "8j", 0.0678, 0.2168, 0.5], ["B", "4g", 0.3802, 0.8802, 0]], "relaxed_in": "r²SCAN", "starting_structure": "a calculated one from the Alexandria database"}, "ground_state": {"method": "r²SCAN", "program": "our DFT code", "energy_above_hull_meV_per_atom": 170, "magnetic_order": "ferrimagnetic", "kind_of_order_is_decided_in_this_method": false}, "notes_on_the_results": {"notes": ["Within 1.5 eV of the Fermi level the density of states, per eV and atom and averaged over about 0.1 eV, is highest (1.62) at the lower end of that range. Within 1.5 eV of the Fermi level it is lowest (0.32) at +0.15 eV.", "The remaining notes are on the crystal's structure and ground state.", "The magnetic order is undecided, since the lowest states are too close to rank with confidence."]}, "run_times": {"this_property": ["Our DFT code, r²SCAN single point with density of states (20 atoms, 192 k-points, 1,408-point k-mesh for the density of states, spin-polarised): 2.4 min on 16 vCPUs (AMD EPYC)."]}}